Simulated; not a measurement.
{"formula": "LaMgSn", "space_group": "P6_3/mmc", "property": "plasma frequency and Fermi velocity", "method": {"name": "r²SCAN", "program": "The DFT code and BoltzTraP2 26.3.1", "known_error": "In our tests on 28 metals, its plasma frequencies missed the measured ones by 13% in the median and were mostly too high, most of all in the magnets Fe and FeSn, at 1.7 and 2.6 times the measured."}, "notes": ["BoltzTraP2 interpolated the bands from 4698 irreducible k-points. The sums over the Fermi surface are at 300 K, without spin–orbit coupling. The plasma frequency is Drude's, unscreened. All electrons are taken to have one mean free path λ, which isn't calculated. Correlations that make electrons heavier are left out.", "These are the figures of the magnetic order that is given, and can change much with that order."], "caution": "The crystal's structure or ground state is in some doubt; see the notes after the results.", "values": {"plasma_frequency_eV": 2.97, "rms_fermi_velocity_1e5_m_per_s": 3.94, "resistivity_times_mean_free_path_1e-16_ohm_m2": 23.6, "lowest_plasma_frequency_eV": 2.61, "highest_plasma_frequency_eV": 3.59, "resistivity_times_mean_free_path_along_best_axis_1e-16_ohm_m2": 15.3, "resistivity_times_mean_free_path_along_worst_axis_1e-16_ohm_m2": 32.5}, "structure": {"cell": {"a": 4.984, "c": 7.768}, "sites": [["La", "2a", 0, 0, 0], ["Mg", "2c", "1/3", "2/3", 0.25], ["Sn", "2d", "1/3", "2/3", 0.75]], "relaxed_in": "r²SCAN", "starting_structure": "a calculated one from the Alexandria database"}, "ground_state": {"method": "r²SCAN", "program": "dft", "energy_above_hull_meV_per_atom": 39, "magnetic_order": "ferromagnetic", "kind_of_order_is_decided_in_this_method": false}, "notes_on_the_results": {"notes": ["The plasma frequency is 2.61 eV in the ab plane and 3.59 along c, with a root mean square of 2.97.", "The resistivity times λ is 32.5 × 10⁻¹⁶ Ω m² in the ab plane and 15.3 along c, with a harmonic mean of 23.6.", "The mean plasma frequency is 2.18 eV for the majority spin and 2.02 eV for the minority spin, which add in squares. In these sums the two spins have 0.26 and 0.35 states per eV and atom, with root-mean-square velocities of 4.43 and 3.53 × 10⁵ m/s. With one relaxation time, the current's spin polarisation is 8%, in favour of the majority spin.", "The remaining notes are on the crystal's structure and ground state.", "The crystal lies 39 meV per atom above another structure of this formula, one built by analogy with a form of PrMgSn, in space group I4/mmm.", "The magnetic order is undecided, since the lowest states are too close to rank with confidence. DFT often gives a metal weak moments that the real one lacks, so this one's may not be real."]}, "run_times": {"this_property": ["r²SCAN single point with band energies, 15 runs (6 atoms, 700 k-points, spin-polarised): from 7 s (bands at 56 k-points) to 58 s (bands at 1,175 k-points) on 16 vCPUs, summing to 7.1 min.", "BoltzTraP2, band interpolation and Boltzmann transport, 5 runs (6 atoms, 10 bands): from 4 s (56 irreducible k-points) to 29 s (1,729 irreducible k-points) on 4 vCPUs (AMD EPYC), summing to 51 s.", "BoltzTraP2, band interpolation and Boltzmann transport (6 atoms, 10 bands, 4,698 irreducible k-points): 2.4 min on 32 vCPUs (AMD EPYC).", "Together these used 3.2 vCPU-hours."]}}